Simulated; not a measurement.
{"formula": "Tl2Pu2TiS6", "space_group": "C2/m", "property": "magnetic ground state among collinear orders", "method": {"name": "r²SCAN+rVV10", "program": "dft", "known_error": "On compounds of Ce, Yb and the actinides in our tests, it told rightly whether a magnet has a net moment or is an antiferromagnet in 29 of 41, and gave moments to 30 of 43 that have no magnetic order."}, "notes": ["The moments are spins alone, and a site's is that within a sphere whose radius is about 0.4 of its atom's shortest bond.", "A label such as S1 counts that element's sites, in the structure's order.", "The values with spin–orbit coupling rest on a further run, with no atom moved and the spins started along c. All the others leave it out. A small change in an actinide's spin doesn't show that the coupling matters little.", "A partly filled 5f shell has several states in r²SCAN, and a calculation can end in one that is up to 0.1 eV per atom above the lowest, with another gap and another ranking of the magnetic orders.", "The moments on plutonium are the spins alone, without the orbital moment, which opposes the spin and is usually as large or larger. The real moments on plutonium, and their order, may be quite different, or they may vanish. With five 5f electrons plutonium's real moment is about 1 μB at most, and with six it is zero, so a larger spin here doesn't mean a larger real moment.", "r²SCAN puts the filled 5f levels of plutonium too high and the empty ones too low, so the real gap may be much wider than r²SCAN's.", "The ground state's two gaps alone don't show whether spin–orbit coupling has inverted the bands."], "caution": "Some of these results are doubtful; see the notes after them.", "structure": {"cell": {"a": 6.824, "b": 11.583, "c": 7.678, "beta": 107.53}, "sites": [["Tl", "4g", 0, 0.1719, 0], ["Pu", "4h", 0, 0.3331, 0.5], ["Ti", "2c", 0, 0, 0.5], ["S", "4i", 0.231, 0, 0.3045], ["S", "8j", 0.219, 0.1505, 0.6937]], "relaxed_in": "r²SCAN+rVV10", "starting_structure": "a calculated one from the Alexandria database"}, "values": {"magnetic_order": "ferromagnetic", "kind_of_order_is_decided_in_this_method": false, "net_moment_μB_per_formula_unit": 10.0, "magnetisation_T": 0.4, "site_moments_μB": {"Pu": 4.65, "Ti": 0.18, "S1": -0.05, "S2": -0.06}, "with_spin_orbit": {"sizes_of_spin_moments_μB": {"Pu": 4.46, "Ti": 0.21}, "net_spin_moment_μB_per_formula_unit": 9.7}, "without_it_on_the_same_k_points": {"sizes_of_spin_moments_μB": {"Pu": 4.65, "Ti": 0.17}, "net_spin_moment_μB_per_formula_unit": 10.0}, "list_of_orders": [{"order": "parallel spins", "energy_meV_per_magnetic_atom": 0}, {"order": "spins opposed in none of the Pu–Pu pairs at 3.87 Å, none at 3.92 Å and all at 7.65 Å", "energy_meV_per_magnetic_atom": 0.0}, {"order": "spins opposed in none of the Pu–Pu pairs at 3.87 Å, half at 3.92 Å and all at 7.65 Å", "energy_meV_per_magnetic_atom": 4.5}, {"order": "spins opposed in none of the Pu–Pu pairs at 3.87 Å, half at 3.92 Å and half at 7.65 Å", "energy_meV_per_magnetic_atom": 6.2}, {"order": "spins opposed in all of the Pu–Pu pairs at 3.87 Å, half at 3.92 Å and half at 7.65 Å", "energy_meV_per_magnetic_atom": 12.6}]}, "ground_state": {"method": "r²SCAN+rVV10", "program": "dft", "energy_above_hull_meV_per_atom": 53}, "notes_on_the_results": {"notes": ["By their coarse meshes of k-points, the list's energies can be several meV off.", "The magnetic order is undecided, since the lowest states are too close to rank with confidence. One of them has opposed spins and no net moment, and the values are for another.", "This is the lowest state found from 11 collinear starts. The list's distances and energies, per Pu, are from rougher runs with fewer k-points, on the structure relaxed from parallel spins. With the full k-points, and relaxed only where that promised a gain, the best other state lies within 0.1 meV per Pu of it. The list leaves out further states, from +10.9 up."]}}